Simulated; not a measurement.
{"property": "the formation energy of a kink in a step, from a kinked vicinal face", "crystal": "fcc Rh", "terrace": "(111)", "step": "the A step (close-packed, with a square microfacet)", "kinked_faces": "(15 13 23)", "series": ["Kinks in the A step (close-packed, with a square microfacet) on Rh(111), by the kinks' spacing", "Kinks every 4.5 periods in the A step (close-packed, with a square microfacet) between the (111) terraces of fcc crystals, by the crystal"], "method": "Plane-wave PAW DFT in VASP 6.6.1, in r²SCAN+rVV10, PBEsol, RPBE and LDA, with the dataset Rh (made for PBE), a cutoff of 400 eV and 0.3 eV of first-order Methfessel–Paxton smearing, from which the energies are extrapolated to none. In rVV10, b is 11.95. PBEsol relaxed the atoms, keeping their symmetry, until no force passed 0.009 eV/Å, with rough real-space projectors and at least 8 k-points in the whole zone. Each method's energy is a single point on that structure, stretched to the method's own bulk lattice, on at least 37 k-points in PBEsol and as dense a mesh in the others. Each slab's energy includes a small correction for the truncation of its Ewald sum. The runs have no spin. There is no spin–orbit, zero-point or thermal term. No reconstruction was tried, though some real faces and edges have one.", "definitions": "At a kink a step moves sideways by one row of atoms. Its energy is that of a vicinal face with regularly kinked steps, less that of its terraces, from flat slabs, and less that of the same length of straight step, from a vicinal face with nearly the same terraces' width and thickness. It includes the kinks' interaction at this spacing. The distance between thermal kinks is an estimate for independent single kinks with no vibrational entropy: a × (1 + exp(ε/kT)/2), where a is the spacing of the edge's atoms and ε is the kink's energy. Each slab was cut from the bulk crystal with a centre of inversion, so that its two faces are alike, and no atom is held. Lengths are in Å, and atoms are listed from the outermost in. Neighbours are those within 3.20 Å as cut. An atom's move and the mean change in its distances to them are from the slab as cut. Its d centre is the mean energy of its filled d states, relative to the Fermi level.", "kink_energy_meV": {"r²SCAN+rVV10": 217, "PBEsol": 236, "RPBE": 181, "LDA": 251}, "changes_in_PBEsol's_kink_energy_in_numerical_checks": {"slabs about 9.5 Å thick in place of 12.5": "+25 meV (10%)", "a k-mesh about 1.25 times as coarse each way": "-10 meV (4%)"}, "trial_with_spin": "In r²SCAN+rVV10, on the relaxation's k-mesh and begun with 1 μB on each transition-metal atom, the thinner kinked slab kept up to 0.40 μB on an atom, and changed in energy by -2 meV for each kink, with its terrace and all that lies beneath.", "mean_distance_between_thermal_kinks_nm": {"25 °C": {"r²SCAN+rVV10": 630.0, "PBEsol": 1300.0, "RPBE": 150.0, "LDA": 2300.0}, "200 °C": {"r²SCAN+rVV10": 28.0, "PBEsol": 43.0, "RPBE": 12.0, "LDA": 63.0}, "400 °C": {"r²SCAN+rVV10": 5.9, "PBEsol": 8.0, "RPBE": 3.3, "LDA": 10.0}}, "straight_step's_energy_at_this_thickness_meV_per_period": {"r²SCAN+rVV10": 535, "PBEsol": 542, "RPBE": 425, "LDA": 571}, "in_PBEsol": {"kinked_slabs": [{"kinks'_spacing_ang": 12.0, "terraces'_mean_width_ang": 8.7, "missing_neighbours_per_kink_beyond_the_straight_step's": 1.0, "fall_in_the_kink's_energy_by_relaxation_meV": 61, "face": "(15 13 23)", "atoms": {"Rh": 98}, "thickness_in_the_terrace's_layers": 5.8, "cell_ang": [[12.229, 0.0, 0.0], [0.291, 8.846, 0.0], [0.0, 0.0, 24.0]], "upper_face's_atoms_that_lack_neighbours": ["Rh at 6.88 5.92 17.88; 6 neighbours; moved by +0.04 -0.09 -0.15; bonds -2.8%; d centre -2.21 eV", "Rh at 9.45 5.44 17.77; 7 neighbours; moved by -0.01 -0.09 -0.13; bonds -2.2%; d centre -2.36 eV", "Rh at 12.06 4.96 17.65; 7 neighbours; moved by -0.03 -0.07 -0.13; bonds -2.0%; d centre -2.34 eV", "Rh at 2.46 4.49 17.53; 7 neighbours; moved by -0.02 -0.06 -0.12; bonds -1.8%; d centre -2.30 eV", "Rh at 5.10 4.04 17.42; 8 neighbours; moved by +0.00 -0.02 -0.11; bonds -1.2%; d centre -2.47 eV", "Rh at 7.72 3.54 17.32; 9 neighbours; moved by +0.00 -0.03 -0.09; bonds -1.2%; d centre -2.63 eV", "Rh at 10.34 3.06 17.19; 9 neighbours; moved by +0.00 -0.02 -0.08; bonds -1.1%; d centre -2.63 eV", "Rh at 0.73 2.59 17.07; 9 neighbours; moved by +0.00 +0.00 -0.08; bonds -1.0%; d centre -2.63 eV", "Rh at 3.35 2.12 16.96; 9 neighbours; moved by +0.00 +0.01 -0.07; bonds -0.8%; d centre -2.58 eV", "Rh at 5.97 1.62 16.84; 9 neighbours; moved by +0.00 +0.01 -0.07; bonds -0.8%; d centre -2.61 eV", "Rh at 8.59 1.13 16.72; 9 neighbours; moved by +0.00 +0.00 -0.06; bonds -0.8%; d centre -2.61 eV", "Rh at 11.21 0.64 16.60; 9 neighbours; moved by +0.00 +0.01 -0.06; bonds -0.9%; d centre -2.61 eV", "Rh at 1.58 0.16 16.48; 9 neighbours; moved by -0.02 +0.01 -0.05; bonds -0.8%; d centre -2.60 eV", "Rh at 4.49 8.53 16.38; 9 neighbours; moved by -0.03 +0.03 -0.03; bonds -0.7%; d centre -2.58 eV", "Rh at 7.11 8.03 16.33; 10 neighbours; moved by -0.02 +0.01 +0.04; bonds +0.1%; d centre -2.66 eV", "Rh at 9.74 7.53 16.21; 10 neighbours; moved by -0.01 +0.01 +0.05; bonds +0.1%; d centre -2.64 eV", "Rh at 12.37 7.05 16.09; 10 neighbours; moved by +0.00 +0.01 +0.05; bonds +0.0%; d centre -2.67 eV", "Rh at 2.76 6.57 15.96; 10 neighbours; moved by +0.00 +0.02 +0.04; bonds -0.2%; d centre -2.70 eV", "Rh at 5.35 6.09 15.83; 11 neighbours; moved by -0.04 +0.03 +0.04; bonds -0.3%; d centre -2.93 eV"]}], "straight_slab": {"terraces'_width_ang": 8.5, "face": "(335)", "atoms": {"Rh": 21}, "thickness_in_the_terrace's_layers": 5.7, "cell_ang": [[2.669, 0.0, 0.0], [1.334, 8.75, 0.0], [0.0, 0.0, 23.5]], "upper_face's_atoms_that_lack_neighbours": ["Rh at 2.67 4.81 17.38; 7 neighbours; moved by +0.00 -0.07 -0.13; bonds -1.9%; d centre -2.32 eV", "Rh at 1.33 2.64 16.85; 9 neighbours; moved by +0.00 -0.01 -0.08; bonds -1.0%; d centre -2.61 eV", "Rh at 2.67 0.42 16.30; 9 neighbours; moved by +0.00 +0.01 -0.05; bonds -0.8%; d centre -2.59 eV", "Rh at 2.67 6.93 15.84; 10 neighbours; moved by +0.00 +0.01 +0.06; bonds +0.1%; d centre -2.65 eV"]}}, "bulk_lattices_ang": {"r²SCAN+rVV10": {"a": 3.795}, "PBEsol": {"a": 3.774}, "RPBE": {"a": 3.848}, "LDA": {"a": 3.754}}, "doubts": ["Some of these results are doubtful; see the notes after them."], "notes_on_the_results": {"doubts": ["A numerical check moves PBEsol's 236 meV by 25 meV, so the values may be off by about as much."]}, "run_times": ["r²SCAN+rVV10 fit of a bulk lattice, in VASP (1 atoms): 94 s on 16 vCPUs (AMD EPYC).", "PBEsol fit of a bulk lattice, in VASP (1 atoms): 28 s on 16 vCPUs (Intel Xeon).", "RPBE fit of a bulk lattice, in VASP (1 atoms): 28 s on 16 vCPUs (AMD EPYC).", "LDA fit of a bulk lattice, in VASP (1 atoms): 46 s on 16 vCPUs (AMD EPYC).", "PBEsol relaxation of a slab, in VASP, 11 runs (4 to 21 atoms): 37 to 351 s each on 16 vCPUs (AMD EPYC).", "r²SCAN+rVV10 single point of a slab, in VASP, 10 runs (4 to 21 atoms): 109 to 976 s each on 16 vCPUs (AMD EPYC, Intel Xeon).", "PBEsol relaxation of a slab, in VASP, 2 runs (74 to 98 atoms): 1,709 to 2,411 s each on 32 vCPUs (AMD EPYC).", "r²SCAN+rVV10 single point of a slab, in VASP, 3 runs (74 to 98 atoms): 431 to 12,756 s each on 32 vCPUs (AMD EPYC).", "PBEsol single point of a slab, in VASP, 12 runs (4 to 21 atoms): 33 to 405 s each on 16 vCPUs (AMD EPYC).", "PBEsol single point of a slab, in VASP, 3 runs (74 to 98 atoms): 4,007 to 8,733 s each on 32 vCPUs (AMD EPYC).", "RPBE single point of a slab, in VASP, 10 runs (4 to 21 atoms): 57 to 596 s each on 16 vCPUs (AMD EPYC, Intel Xeon).", "RPBE single point of a slab, in VASP (98 atoms): 8,944 s on 32 vCPUs (AMD EPYC).", "LDA single point of a slab, in VASP, 10 runs (4 to 21 atoms): 38 to 440 s each on 16 vCPUs (AMD EPYC).", "LDA single point of a slab, in VASP (98 atoms): 8,694 s on 32 vCPUs (AMD EPYC)."]}